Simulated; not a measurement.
{"formula": "Ni2FeTaO6", "space_group": "R3", "property": "magnetic ground state among collinear orders", "method": {"name": "r²SCAN+U (U = 2.4 eV on Ni and 2.5 eV on Fe)", "program": "dft", "known_error": "On oxides and halides with a U in our tests, it told rightly whether a magnet has a net moment or is an antiferromagnet in 158 of 184, missed measured ordered moments by 0.3 μB on average, and gave an order to 10 of 11 that really have none. Its competing phases and elements may have used one too. Put on one zero, their energies agreed within 0.13 meV per atom in nine of ten, but about one magnetic run in fifty ended in another state."}, "notes": ["The moments are spins alone, and a site's is that within a sphere whose radius is about 0.4 of its atom's shortest bond.", "A label such as Ni1 counts that element's sites, in the structure's order.", "The values with spin–orbit coupling rest on a further run, with no atom moved and the spins started along c. All the others leave it out.", "In our tests on oxides, the gap in r²SCAN with a U missed measured ones by 0.5 eV on average, and was about as often too wide as too narrow."], "caution": "Some of these results are doubtful; see the notes after them.", "structure": {"cell": {"a": 5.096, "c": 13.963}, "sites": [["Ni", "3a", 0, 0, 0], ["Ni", "3a", 0, 0, 0.4995], ["Fe", "3a", 0, 0, 0.7064], ["Ta", "3a", 0, 0, 0.2026], ["O", "9b", 0.032, 0.347, 0.2675], ["O", "9b", 0.0367, 0.6797, 0.769]], "relaxed_in": "r²SCAN+U (U = 2.4 eV on Ni and 2.5 eV on Fe)", "starting_structure": "a calculated one from the Alexandria database"}, "values": {"magnetic_order": "antiferromagnetic", "kind_of_order_is_decided_in_this_method": true, "net_moment_μB_per_formula_unit": 0.0, "site_moments_μB": {"Ni1": [1.69, -1.69], "Ni2": [1.66, -1.66], "Fe": [3.94, -3.94], "O1": [0.11, -0.11], "O2": [0.13, -0.13]}, "with_spin_orbit": {"sizes_of_spin_moments_μB": {"Ni": 1.67, "Fe": 3.93}}, "without_it_on_the_same_k_points": {"sizes_of_spin_moments_μB": {"Ni": 1.67, "Fe": 3.94}}, "list_of_orders": [{"order": "the ground state's order (spins opposed in none of the Fe–Ni2 pairs at 2.89 Å, none of the Fe–Ni1 pairs at 3.00 Å and all of the Fe–Ni2 pairs at 3.43 Å)", "energy_meV_per_magnetic_atom": -30}, {"order": "spins opposed in all of the Fe–Ni2 pairs at 2.89 Å, none of the Fe–Ni1 pairs at 3.00 Å and all of the Fe–Ni2 pairs at 3.43 Å", "energy_meV_per_magnetic_atom": -26}, {"order": "spins opposed in none of the Fe–Ni2 pairs at 2.89 Å, all of the Fe–Ni1 pairs at 3.00 Å and all of the Fe–Ni2 pairs at 3.43 Å", "energy_meV_per_magnetic_atom": -23}, {"order": "Fe opposed to Ni (spins opposed in all of the Fe–Ni2 pairs at 2.89 Å, all of the Fe–Ni1 pairs at 3.00 Å and all of the Fe–Ni2 pairs at 3.43 Å)", "energy_meV_per_magnetic_atom": -17.4}, {"order": "parallel spins", "energy_meV_per_magnetic_atom": 0}]}, "ground_state": {"method": "r²SCAN+U", "program": "dft", "energy_above_hull_meV_per_atom": 32}, "notes_on_the_results": {"notes": ["By their coarse meshes of k-points, the list's energies can be several meV off.", "Spins are parallel out to 2.99 Å, and opposed in all of the Fe–Ni2 pairs at 3.43 Å and in half of the Ni1–Ni2 pairs at 3.75 Å. The spins form (001) layers 2.0 to 2.6 Å apart, two up and two down.", "This is the lowest state found from 17 collinear starts. The list's distances and energies, per Ni or Fe atom, are from rougher runs with fewer k-points, on the structure relaxed from parallel spins. With the two compared states relaxed and with the full k-points, this state lies 31 meV per Ni or Fe atom below parallel spins. The list leaves out further states, from −17.5 up."]}}